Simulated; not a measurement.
{"subject": "anatase TiO₂ with Sn on 1.56% of the Ti sites (4.6×10²⁰ cm⁻³)", "series": ["Dopants on 1.56% of the Ti sites of anatase TiO₂ (4.6×10²⁰ cm⁻³)", "Sn on Ti in anatase TiO₂"], "host": {"name": "anatase TiO₂", "space_group": "I4_1/amd", "conventional_vectors_ang": {"a": [3.778, 0.0, 0.0], "b": [0.0, 3.778, 0.0], "c": [0.0, 0.0, 9.58]}, "about": "Its lattice was relaxed beforehand in our DFT code, with r²SCAN.", "conduction_edge_at": "Γ", "valence_edge_at": "0.86 of the way from Γ to X"}, "cell": {"about": "One neutral dopant in a periodic cell with the undoped lattice, so the dopants form an ordered array, all of them substitutional, with no pairs, clusters or compensating defects. It doesn't show whether so much can be dissolved, or how much of it would be active in a real sample. In particular, one neutral dopant can't form a negative DX centre by taking another's electron.", "formula": "Ti63O128Sn", "nearest_dopants_apart_ang": 14.3, "vectors_ang": [[-7.555, -7.555, 9.58], [-7.555, 7.555, -9.58], [7.555, -7.555, -9.58]]}, "structure": {"method": "r²SCAN in VASP 6.6.1 (our patched build), on a k-mesh of 3×3×3, through Γ, with our own optimiser. PBEsol first relaxed 6 starts with no symmetry in a cell of 96 atoms: the dopant on its site, with its neighbours moved out or in, with a bond broken in either of two ways, and shaken. r²SCAN then relaxed the lowest few there, each with the symmetry that it nearly had, and the best once more with no symmetry and a bond stretched. The lowest, and up to three others that might be lower at this concentration, were then relaxed in this cell. A form with less symmetry is taken only if it's lower by about 0.03 eV. In r²SCAN, a dopant whose valence differs from the replaced atom's began with a moment, and unless one is given lost it, or was lower without it. A hybrid's own relaxation, which wasn't run, might trap a carrier that this leaves free.", "site": "Ti site, beside 6 O", "point_group": "-42m", "keeps_the_site's_symmetry": true, "dopant's_move_ang": 0.0, "bonds_ang": ["O 2.009", "O 2.009", "O 2.009", "O 2.009", "O 2.062", "O 2.062"], "the_replaced_atom's_bonds_ang": ["O 1.932", "O 1.932", "O 1.932", "O 1.932", "O 1.988", "O 1.988"], "atoms_near_the_dopant_ang": ["Sn 0.000 0.000 0.000", "O 0.000 -1.956 -0.459", "O 1.956 0.000 0.459", "O -1.956 0.000 0.459", "O 0.000 1.956 -0.459", "O 0.000 0.000 -2.062", "O 0.000 0.000 2.062", "Ti -1.921 0.000 2.459", "Ti 0.000 -1.921 -2.459", "Ti 1.921 0.000 2.459", "Ti 0.000 1.921 -2.459", "Ti 0.000 -3.796 -0.001", "Ti -3.796 0.000 0.001", "Ti 0.000 3.796 -0.001", "Ti 3.796 0.000 0.001", "O 1.906 -1.896 2.824", "O -1.906 1.896 2.824", "O -1.896 -1.906 -2.824", "O -1.906 -1.896 2.824", "O 1.896 1.906 -2.824", "O 1.906 1.896 2.824", "O 1.896 -1.906 -2.824", "O -1.896 1.906 -2.824"]}, "lattice_strain": {"method": "r²SCAN in VASP 6.6.1 (our patched build): the doped cell's stress, less the undoped cell's and corrected for the plane waves' cutoff and the forces left on its atoms, over the host's stiffness. This is the strain that would free the cell, to first order, averaged over the dopant's orientations. It includes the free carriers' own effect. The bands below are at the undoped lattice, and the gap's further change is the undoped host's under this strain, in r²SCAN.", "known_error": "Against measured lattices, for 17 dopants in Si, Ge, diamond, GaAs, GaSb and two oxides, the median error in the strain over the dopants' density was 0.25 Å³, or 9%, with every sign right, which passed our check. In those oxides, Nb's in SrTiO₃ was 1% too large, and Sn's in In₂O₃ 37% too small. It has no layered host.", "mean_linear_strain_percent": 0.112, "by_axis_percent": {"across c": 0.06, "along c": 0.218}, "linear_strain_over_the_dopants'_density_ang3": 2.46, "gap's_further_change_eV": 0.002}, "bands": {"method": "Each method is a self-consistent run in VASP 6.6.1 (our patched build) on the structure above, with a Gaussian smearing of 0.08 eV and no spin–orbit coupling. Our own script unfolds its orbitals by projecting them on the host's Bloch states. A doped cell's band edge is where most of the weight of the host's edge state has gone, so the dopant's own states may lie in the gap beyond it. Where the dopant splits degenerate states, an edge or valley is the mean of those that fold onto one k-point of the cell. Changes are from the same cell with no dopant, and an edge's own shift is against the mean potential at the cores of the host's atoms beyond the dopant's neighbours. A share on an atom is that of the weight within all the atoms' spheres. Carriers count as free where over half of their orbital (or 35%, if that gives a whole number of them) lies on the host's few states nearest the edge, or nearly all on its nearest dozen, and the edge itself holds some. Two filled orbitals that share one such state evenly count as one. The plane waves reach 430 eV, with the PAW files O_GW, Sn_d and Ti_sv. The array folds host states near the conduction edge onto each other, and the dopant's self-consistent potential mixes them. The scattering potential is the root-mean-square matrix element between those that first become nearly level, about 0.12 eV from the edge and 0.66 Å⁻¹ apart, times the cell's volume. Where a second band is nearly level at the same wavevector, the mean includes the element with it too, which may be zero by symmetry. In the Born approximation the rate of scattering between them goes as its square. It isn't a mobility, and says nothing of scattering between other states. It's left out where the dopant mixes them strongly with further levels.", "known_error": "For 11 isovalent dopants in tetrahedral hosts and In₂O₃, HSE06's change of gap, with the lattice free, always had the measured sign, and a median error of 0.02 eV, or 18% (15 to 34% in the meta-GGAs). It missed our check on the differences between one host's dopants. In our tests on F in ZnO and Al in Si, a cutoff of 620 eV with finer grids moved the meta-GGAs' change of gap, Fermi level and mass by at most 1%. For Al in 54 atoms of Si, a finer k-mesh moved HSE06's by 3%, 1% and under 1%. The array's shape matters. For 147 dopants in two shapes of cell, scaled to one concentration, r²SCAN's change of gap differed by a median of 0.012 eV (28% of it), and for one in ten by over 0.04 eV, or more than its own size.", "r²SCAN, a meta-GGA": {"k_mesh": "3×3×3, through Γ", "spin": "It was run without spin.", "outcome": "It gives no free carriers.", "undoped_gap_eV": 2.548, "gap_change_eV": 0.028, "conduction_edge": {"shift_eV": 0.023, "weight_kept_percent": 97, "on_the_dopant_percent": 0.0}, "valence_edge": {"shift_eV": -0.005, "weight_kept_percent": 100, "on_the_dopant_percent": 0.0}, "gap_between_the_cell's_filled_and_empty_bands_at_the_k_points_run_eV": 2.575, "conduction_band_at_the_level_that_one_electron_for_each_dopant_would_reach": {"slope_over_the_undoped_band's": 0.99, "at_each_pair_of_k_points": [1.0, 0.99], "with_only_the_seven_nearest_put_down_to_the_array": 0.99, "with_the_array's_own_slowing": 0.97, "weight_kept_percent": 97, "on_the_dopant_percent": 0.0, "on_the_replaced_atom_when_undoped_percent": 1.5}, "scattering_potential_for_electrons_eV_ang3": 61.0}, "TASK, a meta-GGA made for band gaps": {"k_mesh": "3×3×3, through Γ", "spin": "It was run without spin.", "outcome": "It gives no free carriers.", "undoped_gap_eV": 2.993, "gap_change_eV": 0.029, "conduction_edge": {"shift_eV": 0.025, "weight_kept_percent": 97, "on_the_dopant_percent": 0.0}, "valence_edge": {"shift_eV": -0.004, "weight_kept_percent": 100, "on_the_dopant_percent": 0.0}, "gap_between_the_cell's_filled_and_empty_bands_at_the_k_points_run_eV": 3.02, "conduction_band_at_the_level_that_one_electron_for_each_dopant_would_reach": {"slope_over_the_undoped_band's": 0.99, "at_each_pair_of_k_points": [1.0, 0.99], "with_only_the_seven_nearest_put_down_to_the_array": 0.99, "with_the_array's_own_slowing": 0.97, "weight_kept_percent": 97, "on_the_dopant_percent": 0.0, "on_the_replaced_atom_when_undoped_percent": 1.5}, "scattering_potential_for_electrons_eV_ang3": 58.0}, "LAK, a meta-GGA made for gaps and bonding": {"k_mesh": "3×3×3, through Γ", "spin": "It was run without spin.", "outcome": "It gives no free carriers.", "undoped_gap_eV": 2.74, "gap_change_eV": 0.029, "conduction_edge": {"shift_eV": 0.023, "weight_kept_percent": 97, "on_the_dopant_percent": 0.0}, "valence_edge": {"shift_eV": -0.005, "weight_kept_percent": 100, "on_the_dopant_percent": 0.0}, "gap_between_the_cell's_filled_and_empty_bands_at_the_k_points_run_eV": 2.767, "conduction_band_at_the_level_that_one_electron_for_each_dopant_would_reach": {"slope_over_the_undoped_band's": 0.99, "at_each_pair_of_k_points": [1.0, 0.99], "with_only_the_seven_nearest_put_down_to_the_array": 0.99, "with_the_array's_own_slowing": 0.97, "weight_kept_percent": 97, "on_the_dopant_percent": 0.0, "on_the_replaced_atom_when_undoped_percent": 1.5}, "scattering_potential_for_electrons_eV_ang3": 59.0}, "no_result": {"HSE06": "It wasn't run in this cell."}, "agreement": "The methods agree on the number of free carriers. At the undoped lattice the gap widens in r²SCAN, TASK and LAK."}, "run_times": ["PBEsol relaxation of a doped cell in VASP, 6 runs (96 atoms): 848 to 2,298 s each on 8 vCPUs (AMD EPYC, Intel Xeon).", "r²SCAN relaxation of a doped cell in VASP, 4 runs (96 to 192 atoms): 1,102 to 10,074 s each on 32 vCPUs (AMD EPYC, Intel Xeon).", "r²SCAN bands of the doped cell in VASP (192 atoms): 4,077 s on 32 vCPUs (Intel Xeon).", "r²SCAN bands of the undoped cell in VASP (192 atoms): 6,708 s on 32 vCPUs (AMD EPYC).", "TASK bands of the doped cell in VASP (192 atoms): 17,572 s on 32 vCPUs (AMD EPYC).", "TASK bands of the undoped cell in VASP (192 atoms): 9,310 s on 32 vCPUs (AMD EPYC).", "LAK bands of the doped cell in VASP (192 atoms): 8,048 s on 32 vCPUs (Intel Xeon).", "LAK bands of the undoped cell in VASP (192 atoms): 3,326 s on 32 vCPUs (Intel Xeon).", "r²SCAN stress of the doped cell in VASP (192 atoms): 5,469 s on 32 vCPUs (Intel Xeon).", "r²SCAN stress of the undoped cell in VASP (192 atoms): 6,892 s on 32 vCPUs (AMD EPYC)."]}